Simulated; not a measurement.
{"formula": "NaPbLaCl6", "space_group": "P-31c", "property": "electric field gradients and quadrupole couplings", "method": {"name": "r²SCAN+rVV10", "program": "dft", "known_error": "In our tests on 74 crystals, 83 quadrupole couplings of various elements lay typically 10% from the measured ones, and within 25% four times in five, though small ones can be far off."}, "notes": ["The gradients are for atoms at rest. Vzz is the tensor's principal value of largest size. A coupling is the size of eQVzz/h, for the isotope's tabulated quadrupole moment Q (Stone, IAEA, INDC(NDS)-0833, 2021).", "Spin–orbit coupling is left out, which can move the gradients at and beside Pb. In our tests it moved some heavy elements' by next to nothing, and Bi's in Bi₂Se₃ by over half.", "We haven't compared a gradient at Pb with measurement, so the known error doesn't cover it.", "The remaining notes are on the crystal's structure and ground state.", "Without spin–orbit coupling, the gap in r²SCAN+rVV10 of a halide of Tl or Pb is typically about 10% too narrow.", "With spin–orbit coupling a gap in r²SCAN+rVV10 is usually too narrow, so it needn't be nearer the real one than the gap without."], "values": {"sites": {"Na": {"Vzz_1e21_V_per_m2": 0.026, "asymmetry": 0.0, "isotope": "23Na", "quadrupole_coupling_size_MHz": 0.064, "highest_NQR_line_MHz": 0.032}, "Pb": {"Vzz_1e21_V_per_m2": 2.75, "asymmetry": 0.0}, "La": {"Vzz_1e21_V_per_m2": 3.38, "asymmetry": 0.0, "isotope": "139La", "quadrupole_coupling_size_MHz": 16.8, "highest_NQR_line_MHz": 3.61}, "Cl": {"Vzz_1e21_V_per_m2": 5.71, "asymmetry": 0.61, "Vzz_axis": "towards a neighbouring Pb", "isotope": "35Cl", "quadrupole_coupling_size_MHz": 11.3, "highest_NQR_line_MHz": 5.98}}}, "structure": {"cell": {"a": 7.078, "c": 12.326}, "sites": [["Na", "2c", "1/3", "2/3", 0.25], ["Pb", "2b", 0, 0, 0], ["La", "2d", "2/3", "1/3", 0.25], ["Cl", "12i", -0.0034, 0.3427, 0.6263]], "relaxed_in": "r²SCAN+rVV10", "starting_structure": "a calculated one from the Alexandria database"}, "ground_state": {"method": "r²SCAN+rVV10", "program": "dft", "energy_above_hull_meV_per_atom": 94, "magnetic_order": "none"}, "notes_on_the_results": {"notes": ["By Löwdin's projections, Cl's p orbital along the axis of Vzz holds 1.75 electrons, and the two across it 1.88 each on average. These counts move charge from anions to cations, so they compare only between sites with like neighbours, and to about 0.03 electron. In our tests an imbalance of under 0.2 electron followed the gradient poorly.", "The remaining notes are on the crystal's structure and ground state.", "The crystal lies 94 meV per atom above another structure of this formula, one from our own calculations in space group P3."]}, "run_times": {"this_property": ["r²SCAN+rVV10 single point with electric field gradients (18 atoms, 75 k-points): 33 s on 4 vCPUs (Intel Xeon).", "r²SCAN+rVV10 single point (18 atoms, 75 k-points): 44 s on 4 vCPUs (Intel Xeon).", "Together these used 5.1 vCPU-minutes."]}}